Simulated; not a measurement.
{"material": "amorphous SiO₂/largely crystalline HfO₂ with an oxide layer of 75% Ti and 25% Ta", "family": "dipole layers between amorphous silica and largely crystalline hafnia", "design": {"dopant": "Ti", "codopant": "Ta", "share": 25}, "added_cations_1e14_per_cm2": {"Ta": 1.81, "Ti": 5.44}, "method": "Learned potentials made this structure. NEP89 quenched the two films, and PET-MAD relaxed them, and then, with every mass set to 25 u, melted the middle of the stack at 5000 K, held it at 3200 K for 4.5 ps, cooled it to 1400 K in 9 ps and then to 100 K, and relaxed it. r²SCAN at 500 eV (PAW, Γ point, dipole correction) then relaxed it for up to 12 steps, towards 0.12 eV/Å. Atoms tagged 0 stayed where the potentials put them, and those tagged 2 moved as one body. The undoped stacks' and crystalline oxides' values were calculated beforehand in the DFT code, with the same PAW files. A threshold shift is the vacuum step of a blank, which is the same stack with a layer of HfO₂, less this stack's.", "check_against_measurements": "This method missed its check: for six elements, differences between mean shifts were 0.32 V off, where 0.25 was allowed and predicting no change gives 0.44. That supports a large change's direction, and not its size. The other quantities are unchecked. Measured with Ti alone, in other stacks: about +0.25 V for 1 nm of its oxide (Maeng et al., Applied Physics Letters 96, 082905, 2010).", "limits": "There is no silicon channel, gate metal or fixed charge, and the layer was put at the interface by hand. The potentials have no explicit long-range electrostatics. PET-MAD's energies favour large dipoles more than r²SCAN's do, so it probably exaggerates differences between layers. The slab's free faces can set its gap. The melt's height is fixed by an assumed volume for each oxide, which the added thickness mostly repeats.", "note": "This is one small glass. Its step scatters from glass to glass by 0.6 to 1.2 V, depending on the layer, so only the mean of many is a prediction. A state's shares are as the DFT code divides it among the atoms, and another division would give other shares.", "zero_of_the_shifts": "The blank only adds HfO₂ to HfO₂, which should shift nothing, yet its vacuum step lies 0.26 ± 0.05 V from that of the stack with no layer, for an unknown cause. So the zero of these shifts is unsure by about that much, and those from the blank were mostly more negative than the measured ones.", "threshold_shift_of_all_cells_V": {"mean": -0.002, "standard_error": 0.066, "cells": 128, "mean_from_the_stack_with_no_layer": 0.263}, "r2SCAN": {"vacuum_step_hafnia_less_silica_eV": -2.54, "slab_gap_eV": 3.174, "highest_filled_state_shares": {"O": 0.95, "Si": 0.02, "Hf": 0.01, "Ta": 0.0, "Ti": 0.02}, "lowest_empty_state_shares": {"O": 0.21, "Si": 0.0, "Hf": 0.02, "Ta": 0.04, "Ti": 0.72}, "threshold_shift_V": 0.764, "largest_force_left_eV_per_angstrom": 0.078, "dopants": {"Ta": {"effective_coordination_number": 5.89, "oxygen_bond_angstrom": 1.989, "share_of_its_oxygens_on_Si": 0.08, "share_of_its_oxygens_on_Hf": 0.69}, "Ti": {"effective_coordination_number": 4.37, "oxygen_bond_angstrom": 1.87, "share_of_its_oxygens_on_Si": 0.42, "share_of_its_oxygens_on_Hf": 0.46}}, "Si_O_Si_bridges": 41, "oxygens_on_one_Si": 14, "O_O_bonds": 0}, "structure_from_the_learned_potentials": {"cell_angstrom": [10.5, 10.5, 30.0], "elements": "O O Si O Si Si Si O O O O Si O O O O O O O Si O Si O Si O Si Si O O Si O Si O O O O O Si O O Si O Si Si O O Si O O O O Si Si O O O Si O Si O O O O O O O O Si O Si Si O O O O O Hf O O Hf Hf Hf O O Hf O O O O O Hf O O Hf Hf Hf Hf O O O O O Hf O Hf O O O Hf O O O O O O O Hf Hf Hf Hf Hf O Hf Hf O O O O O O Hf O O Hf O O O Hf O O Hf O O O Ta Ta O O O O O O Ti O Ti Ti O O O O O O O O Ti Ti Ti O O", "tags": "1010111001001001011010101001001001000011101110100000010011100111011000101121211111112112222112121211112112212112222211111121211111112111122111111111111111111111111111111", "positions_angstrom": [[3.548, 1.389, 10.324], [4.858, 1.587, 7.9], [4.814, 6.657, 9.79], [4.294, 5.002, 6.979], [10.387, 5.221, 14.099], [2.472, 1.908, 11.46], [2.984, 8.755, 13.889], [9.667, 4.363, 6.383], [8.791, 8.791, 8.526], [1.08, 1.29, 10.965], [9.619, 6.216, 8.046], [8.195, 3.984, 7.004], [3.789, 5.681, 10.581], [8.882, 0.385, 5.432], [7.023, 5.058, 6.648], [8.81, 5.332, 10.657], [2.601, 3.229, 6.167], [5.262, 1.642, 13.162], [9.501, 2.929, 10.817], [2.325, 1.642, 6.268], [1.104, 5.433, 10.844], [7.65, 1.052, 6.277], [3.864, 8.626, 12.517], [9.894, 7.629, 8.783], [7.424, 10.187, 14.798], [5.708, 5.776, 7.235], [1.197, 8.036, 6.507], [10.05, 6.144, 12.808], [0.794, 8.129, 8.104], [0.125, 5.529, 6.952], [5.585, 7.568, 10.865], [8.999, 10.402, 8.532], [2.305, 1.253, 7.871], [9.028, 4.93, 14.923], [0.942, 1.291, 5.525], [7.701, 0.554, 7.829], [5.988, 5.991, 8.823], [3.509, 1.893, 8.778], [6.626, 9.235, 12.536], [9.331, 9.584, 13.198], [2.565, 5.082, 11.453], [0.524, 9.231, 5.654], [5.441, 8.113, 12.379], [7.79, 10.172, 13.163], [2.68, 3.496, 11.512], [8.339, 3.732, 8.6], [2.525, 5.932, 14.564], [3.242, 3.494, 8.787], [4.696, 9.592, 7.344], [5.389, 7.23, 6.574], [7.774, 2.646, 6.225], [4.857, 0.524, 6.642], [4.173, 8.086, 7.251], [7.004, 3.42, 11.132], [3.883, 7.493, 8.745], [3.593, 0.827, 5.659], [8.298, 3.856, 10.24], [3.148, 7.419, 14.801], [10.146, 6.069, 11.187], [1.544, 5.079, 7.612], [6.196, 0.616, 5.744], [10.338, 1.447, 13.235], [2.548, 1.535, 13.083], [10.09, 7.479, 10.391], [0.556, 6.672, 5.886], [9.145, 0.28, 10.073], [6.601, 4.452, 16.252], [10.387, 0.167, 6.012], [2.803, 8.039, 6.391], [2.924, 4.26, 7.382], [10.45, 9.518, 14.443], [10.269, 0.291, 7.622], [5.083, 2.787, 21.281], [8.441, 1.117, 21.647], [6.118, 4.545, 22.745], [9.424, 10.432, 18.442], [1.843, 6.291, 23.721], [5.036, 6.288, 21.344], [0.129, 0.326, 15.463], [1.483, 6.505, 19.954], [5.541, 5.708, 15.001], [7.997, 8.572, 16.181], [0.983, 5.982, 15.031], [8.524, 8.056, 21.752], [9.528, 1.042, 23.499], [1.645, 0.058, 17.848], [0.85, 0.9, 20.512], [6.116, 1.044, 22.752], [8.314, 2.792, 23.846], [3.173, 8.043, 23.683], [7.006, 6.297, 22.126], [0.692, 4.481, 20.411], [3.349, 1.197, 19.832], [1.844, 9.788, 23.725], [4.062, 8.009, 21.793], [7.007, 2.794, 22.127], [1.566, 2.701, 20.055], [8.312, 6.287, 23.842], [7.535, 9.727, 20.097], [7.353, 3.107, 20.094], [4.287, 2.84, 17.78], [0.502, 8.494, 19.999], [9.53, 4.543, 23.486], [5.821, 7.74, 18.884], [6.747, 6.199, 17.999], [3.169, 1.04, 23.672], [0.092, 2.785, 22.783], [2.164, 5.974, 18.228], [7.007, 9.794, 22.13], [8.557, 4.504, 21.775], [2.559, 6.234, 21.81], [8.312, 9.788, 23.852], [0.091, 6.29, 22.786], [0.09, 9.788, 22.795], [6.116, 8.044, 22.753], [0.804, 4.538, 24.559], [4.069, 4.588, 21.834], [4.069, 1.01, 21.851], [0.031, 1.274, 17.425], [9.167, 4.543, 19.793], [5.665, 9.633, 18.894], [7.881, 1.122, 12.456], [9.529, 8.043, 23.495], [9.027, 8.131, 19.725], [3.171, 4.544, 23.671], [10.025, 6.365, 19.485], [9.826, 2.565, 19.136], [2.701, 9.854, 21.874], [1.743, 2.505, 18.03], [3.414, 4.136, 19.861], [3.709, 4.892, 17.751], [5.101, 9.769, 21.076], [0.803, 1.043, 24.568], [8.207, 1.203, 19.476], [8.325, 7.709, 17.929], [9.796, 8.41, 15.422], [4.898, 6.234, 17.008], [1.842, 2.79, 23.719], [0.802, 8.037, 24.567], [7.491, 2.399, 14.849], [1.928, 9.92, 19.802], [2.517, 1.702, 15.639], [8.493, 4.718, 17.854], [2.652, 2.747, 21.894], [3.25, 1.258, 17.376], [8.337, 3.682, 16.2], [3.486, 4.931, 15.434], [5.644, 6.999, 13.506], [3.017, 8.089, 20.039], [0.652, 3.83, 13.755], [6.129, 1.233, 19.144], [3.775, 9.943, 14.649], [5.344, 2.952, 19.381], [6.838, 9.978, 17.202], [6.654, 2.787, 12.889], [6.823, 1.052, 16.027], [7.997, 1.933, 17.285], [7.627, 6.217, 20.096], [2.684, 5.668, 12.97], [6.969, 6.976, 15.889], [5.026, 1.337, 15.967], [5.994, 4.249, 13.652], [5.637, 4.662, 18.854], [10.202, 2.777, 16.019], [9.805, 1.306, 11.409], [3.945, 1.183, 14.323], [0.798, 2.137, 14.455], [4.073, 10.123, 17.833], [1.395, 9.115, 13.77]]}, "structure_after_r2SCAN": {"cell_angstrom": [10.5, 10.5, 30.0], "elements": "O O Si O Si Si Si O O O O Si O O O O O O O Si O Si O Si O Si Si O O Si O Si O O O O O Si O O Si O Si Si O O Si O O O O Si Si O O O Si O Si O O O O O O O O Si O Si Si O O O O O Hf O O Hf Hf Hf O O Hf O O O O O Hf O O Hf Hf Hf Hf O O O O O Hf O Hf O O O Hf O O O O O O O Hf Hf Hf Hf Hf O Hf Hf O O O O O O Hf O O Hf O O O Hf O O Hf O O O Ta Ta O O O O O O Ti O Ti Ti O O O O O O O O Ti Ti Ti O O", "tags": "1010111001001001011010101001001001000011101110100000010011100111011000101121211111112112222112121211112112212112222211111121211111112111122111111111111111111111111111111", "positions_angstrom": [[3.638, 1.403, 10.322], [4.858, 1.587, 7.9], [4.878, 6.714, 9.771], [4.294, 5.002, 6.979], [10.68, 5.426, 14.078], [2.558, 1.927, 11.432], [3.268, 8.865, 13.79], [9.667, 4.363, 6.383], [8.791, 8.791, 8.526], [1.2, 1.227, 10.959], [9.619, 6.216, 8.046], [8.195, 3.984, 7.004], [3.954, 5.689, 10.602], [8.882, 0.385, 5.432], [7.023, 5.058, 6.648], [9.012, 5.324, 10.706], [2.601, 3.229, 6.167], [5.412, 1.773, 13.103], [9.683, 2.922, 10.634], [2.325, 1.642, 6.268], [1.277, 5.538, 10.831], [7.65, 1.052, 6.277], [4.183, 8.828, 12.451], [9.894, 7.629, 8.783], [7.735, 10.308, 14.658], [5.708, 5.776, 7.235], [1.197, 8.036, 6.507], [10.281, 6.323, 12.796], [0.794, 8.129, 8.104], [0.125, 5.529, 6.952], [5.725, 7.684, 10.738], [8.999, 10.402, 8.532], [2.305, 1.253, 7.871], [9.312, 5.086, 14.86], [0.942, 1.291, 5.525], [7.701, 0.554, 7.829], [5.988, 5.991, 8.823], [3.509, 1.893, 8.778], [6.944, 9.327, 12.375], [9.663, 9.863, 12.976], [2.711, 5.116, 11.447], [0.524, 9.231, 5.654], [5.719, 8.245, 12.244], [8.056, 10.297, 13.023], [2.737, 3.519, 11.502], [8.339, 3.732, 8.6], [2.795, 6.052, 14.521], [3.242, 3.494, 8.787], [4.696, 9.592, 7.344], [5.389, 7.23, 6.574], [7.774, 2.646, 6.225], [4.857, 0.524, 6.642], [4.173, 8.086, 7.251], [7.168, 3.509, 11.121], [3.883, 7.493, 8.745], [3.593, 0.827, 5.659], [8.457, 3.89, 10.21], [3.485, 7.522, 14.684], [10.315, 6.146, 11.184], [1.544, 5.079, 7.612], [6.196, 0.616, 5.744], [10.391, 1.851, 13.145], [2.654, 1.558, 13.057], [10.149, 7.531, 10.38], [0.556, 6.672, 5.886], [9.167, 0.28, 10.072], [6.9, 4.654, 16.147], [10.387, 0.167, 6.012], [2.803, 8.039, 6.391], [2.924, 4.26, 7.382], [10.775, 9.658, 14.229], [10.269, 0.291, 7.622], [5.523, 2.966, 21.133], [8.892, 1.284, 21.465], [6.575, 4.715, 22.562], [9.783, 10.63, 18.164], [2.3, 6.461, 23.538], [5.485, 6.458, 21.19], [0.531, 0.454, 15.227], [1.898, 6.668, 19.794], [5.811, 5.902, 14.887], [8.331, 8.719, 16.034], [1.265, 6.201, 15.015], [8.996, 8.224, 21.563], [9.985, 1.212, 23.316], [2.054, 0.218, 17.636], [1.292, 1.018, 20.246], [6.573, 1.214, 22.569], [8.771, 2.962, 23.663], [3.63, 8.213, 23.5], [7.463, 6.467, 21.943], [1.099, 4.646, 20.248], [3.771, 1.45, 19.66], [2.3, 9.958, 23.542], [4.516, 8.171, 21.623], [7.464, 2.964, 21.944], [1.981, 2.854, 19.917], [8.769, 6.457, 23.659], [7.988, 9.883, 19.923], [7.791, 3.274, 19.919], [4.737, 3.012, 17.626], [0.961, 8.682, 19.742], [9.987, 4.713, 23.303], [6.223, 7.869, 18.809], [7.121, 6.353, 17.854], [3.626, 1.21, 23.489], [0.549, 2.955, 22.6], [2.539, 6.134, 18.077], [7.464, 9.964, 21.947], [9.01, 4.659, 21.599], [3.004, 6.392, 21.642], [8.769, 9.958, 23.669], [0.548, 6.46, 22.603], [0.547, 9.958, 22.611], [6.573, 8.214, 22.57], [1.26, 4.708, 24.376], [4.52, 4.763, 21.656], [4.522, 1.187, 21.677], [0.483, 1.44, 17.269], [9.59, 4.713, 19.613], [6.096, 9.756, 18.772], [8.028, 1.261, 12.367], [9.986, 8.213, 23.312], [9.485, 8.299, 19.531], [3.628, 4.714, 23.488], [10.444, 6.537, 19.31], [10.222, 2.719, 18.937], [3.143, 10.036, 21.684], [2.178, 2.691, 17.904], [3.81, 4.312, 19.712], [4.078, 5.045, 17.622], [5.539, 9.936, 20.921], [1.26, 1.213, 24.385], [8.61, 1.373, 19.282], [8.715, 7.867, 17.768], [10.064, 8.552, 15.156], [5.239, 6.424, 16.912], [2.299, 2.96, 23.536], [1.259, 8.207, 24.383], [7.728, 2.541, 14.736], [2.447, 10.053, 19.564], [2.85, 1.933, 15.578], [8.85, 4.885, 17.708], [3.093, 2.905, 21.725], [3.673, 1.418, 17.285], [8.596, 3.828, 16.09], [3.771, 5.068, 15.396], [5.946, 7.132, 13.363], [3.456, 8.216, 19.891], [0.987, 4.062, 13.746], [6.514, 1.362, 19.095], [3.938, 10.057, 14.65], [5.763, 3.109, 19.224], [7.178, 10.124, 17.069], [6.831, 2.907, 12.849], [7.107, 1.182, 15.895], [8.153, 2.132, 17.177], [8.059, 6.357, 19.938], [2.92, 5.734, 12.942], [7.283, 7.155, 15.742], [5.292, 1.357, 15.897], [6.197, 4.382, 13.608], [6.038, 4.833, 18.747], [10.447, 2.874, 15.91], [9.92, 1.334, 11.34], [4.112, 1.289, 14.253], [1.02, 2.311, 14.306], [4.381, 10.236, 17.914], [1.682, 9.156, 13.559]]}, "run_times": ["melt and quench of 2 cells with the learned potential PET-MAD, 64 runs (169 atoms): 2,321 to 8,262 s each on 4 vCPUs (AMD EPYC, Intel Xeon).", "r²SCAN relaxation, 128 runs (169 atoms): 108 to 1,834 s each on 16 vCPUs (AMD EPYC, Intel Xeon).", "HSE06 single point, 4 runs (169 atoms): 456 to 996 s each on 16 vCPUs (AMD EPYC, Intel Xeon)."]}